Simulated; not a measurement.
{"reaction": "TaF4(SMe) → TaF4 + SMe", "what": "Loss of SMe from tetrafluoro(methanethiolato)tantalum as a radical, in the gas", "ligands": {"SMe": "methanethiolato"}, "about": "Each species is calculated as one uncharged molecule in vacuum, in its lowest form found, whatever its form in a real solid, liquid or vapour. Molecules are chosen to fill series, and some have never been made.", "series": ["Loss of X from TaF4X as a radical, in the gas"], "method": {"program": "The DFT code, in Gaussian basis sets, with all electrons and scalar relativity (X2C).", "structures": "Shapes, conformers and spins were searched with the learned potential OrbMol-v2. The lowest few of each spin were then relaxed in PBE0-D3(BJ), which also gave the harmonic vibrations. That used x2c-TZVPPall on C and H, and the energies' basis on other atoms.", "energies": "Single points on those structures, each with a search for lower electronic states, in x2c-TZVPPall (quadruple zeta from K on) with added diffuse functions, and with no counterpoise correction. Open shells are unrestricted, and so is a singlet where that lowers it. Each species has the spin that is lowest in ωB97M-V, which is the main method. ωB97M(2) is a double hybrid. Its second-order term can fail badly for a partly filled d shell, above all in the first row.", "CCSD(T)": "On restricted Hartree–Fock orbitals, in x2c-TZVPPall, plus MP2's change on going to x2c-QZVPPall with added diffuse functions. Hf to Hg instead have cc-pwCVTZ-PP and cc-pwCVQZ-PP, with core potentials. The valence is correlated, with any shells just under it, and the rest is frozen. It isn't extrapolated to a complete basis.", "thermal_terms": "An ideal gas at 1 bar, of rigid rotors with PBE0-D3(BJ)'s unscaled harmonic vibrations. The entropy of modes under about 100 cm⁻¹ is damped by Grimme's formula. Only one conformer counts, so entropies and free energies of floppy molecules are rough. All the methods share these terms, and the spin–orbit shift.", "charges_and_bond_orders": "Intrinsic charges and spin populations come from the DFT code's own form of intrinsic atomic orbitals, and bond orders are Wiberg–Mayer indices in similar orbitals.", "spin_orbit_coupling": "Its shift is that of self-consistent two-component PBE0, in a triple-zeta basis with spin–orbit core potentials on heavy atoms. A light degenerate radical has its first-order lowering instead, and a free F, Cl or Br atom has its hydride's shift plus that lowering (an atom's from the DFT code's built-in PBE atom)."}, "check_against_measurements": "This reaction counts as unchecked, as the check had too few cases like it. On 30 measured transition metals' bond enthalpies (nearly all to F, Cl or methyl, and none of them to Zr or Hf), ωB97M-V is off by a mean of 18 kJ/mol (4.8%), and passes the marks that were set beforehand.", "check_of_the_search": "Of 139 random reactions that were searched again, with 2.5 times the effort and other random starts, 0 of 263 species and 2 of 32 saddles came out over 4 kJ/mol lower. The largest fall in a barrier was 41 kJ/mol (13%). The reaction enthalpies moved by a mean of 0.1 kJ/mol (0.04%). That leaves out 1 whose repeat hadn't ended.", "products_less_reactants": {"enthalpy_at_298_K_kJ_per_mol": {"ωB97M-V": 307.1, "PBE0-D3(BJ)": 308.4, "r²SCAN-D4": 315.2, "ωB97M(2)": 317.7, "CCSD(T)": 315.4}, "agreement": "The 5 values agree on its sign. They span 11 kJ/mol, or 3% of ωB97M-V's.", "its_parts_kJ_per_mol": {"ωB97M-V electronic energy": 320.1, "spin–orbit shift": -3.0, "PBE0-D3(BJ) zero-point energy": -11.5, "heating to 298 K": 1.6}, "PBE0-D3(BJ)_entropy_at_298_K_J_per_mol_K": 165, "ωB97M-V_Gibbs_energy_at_1_bar_kJ_per_mol": {"298 K": 258, "500 K": 223, "700 K": 188}, "D3(BJ)_dispersion's_part_of_PBE0's_value_kJ_per_mol": 10.1}, "the_broken_bond_in_PBE0-D3(BJ)": {"ligand": "SMe", "distances_Å": {"Ta–S": 2.346}, "bond_order": 1.14, "relaxed_force_constant_N_per_m": 242, "ligand's_intrinsic_charge_e": -0.15, "ligand's_Bader_charge_e": -0.36, "electronic_energy_to_part_the_unrelaxed_fragments_kJ_per_mol": 363, "their_relaxation_afterwards_kJ_per_mol": {"the rest": -41, "the ligand": -1}}, "ceilings_on_the_rate": {"method": "A rough ceiling, as no path was searched: the equilibrium constant, times the rate at which the two products would rejoin if every collision of hard spheres 5 Å across did so, and at most kT/h. A barrier to rejoining, a change of spin or the need to line up makes the real rate lower, perhaps by powers of ten. It's the forward rate alone, in the high-pressure limit, so a small molecule at a reactor's pressure can be far slower, and a surface far faster. The rates aren't checked against measurements, and an error of 10 kJ/mol changes one 8-fold at 300 °C. The methods share their entropies, whose error can be tenfold too, and isn't in the spread.", "200 °C": {"log10_of_the_rate_per_s": {"ωB97M-V": -15.4, "PBE0-D3(BJ)": -15.5, "r²SCAN-D4": -16.2, "ωB97M(2)": -16.5, "CCSD(T)": -16.3}, "spread_across_methods_in_powers_of_ten": 1.2, "in_ωB97M-V": {"set_by": "the products' parting", "ΔH_kJ_per_mol": 306, "log10_of_the_prefactor_of_exp(−ΔH/RT)_per_s": 18.4}}, "300 °C": {"log10_of_the_rate_per_s": {"ωB97M-V": -9.4, "PBE0-D3(BJ)": -9.5, "r²SCAN-D4": -10.2, "ωB97M(2)": -10.4, "CCSD(T)": -10.2}, "spread_across_methods_in_powers_of_ten": 1.0, "in_ωB97M-V": {"set_by": "the products' parting", "ΔH_kJ_per_mol": 305, "log10_of_the_prefactor_of_exp(−ΔH/RT)_per_s": 18.3}}, "400 °C": {"log10_of_the_rate_per_s": {"ωB97M-V": -5.3, "PBE0-D3(BJ)": -5.4, "r²SCAN-D4": -5.9, "ωB97M(2)": -6.1, "CCSD(T)": -5.9}, "spread_across_methods_in_powers_of_ten": 0.8, "in_ωB97M-V": {"set_by": "the products' parting", "ΔH_kJ_per_mol": 304, "log10_of_the_prefactor_of_exp(−ΔH/RT)_per_s": 18.3}}}, "species": [{"species": "TaF4(SMe)", "name": "tetrafluoro(methanethiolato)tantalum", "formula": "CH3F4STa", "spin": "singlet", "starts_relaxed": {"by the learned potential": 24, "by DFT, until clearly higher": 1}, "in_PBE0-D3(BJ)": {"bonds_to_the_centre": [{"ligand": "F", "count": 2, "distances_Å": {"Ta–F": 1.85}, "bond_order": 0.83, "relaxed_force_constant_N_per_m": 470, "ligand's_intrinsic_charge_e": -0.45}, {"ligand": "F", "count": 2, "distances_Å": {"Ta–F": 1.877}, "bond_order": 0.8, "relaxed_force_constant_N_per_m": 432, "ligand's_intrinsic_charge_e": -0.48}, {"ligand": "SMe", "count": 1, "distances_Å": {"Ta–S": 2.346}, "bond_order": 1.14, "relaxed_force_constant_N_per_m": 242, "ligand's_intrinsic_charge_e": -0.15}], "angles_degrees": {"F–Ta–F": [91, 92, 124, 174], "F–Ta–S": [85, 90, 118]}, "centre's_charge_e": {"intrinsic": 2.0, "Bader": 3.01}, "dipole_moment_D": 2.28, "highest_filled_level_eV": -8.06, "orbital_gap_eV": 5.41, "zero_point_energy_kJ_per_mol": 126.6, "entropy_at_298_K_J_per_mol_K": 420, "strongest_harmonic_infrared_bands_[cm⁻¹,km/mol]": [[395, 52], [648, 148], [658, 116], [696, 155], [712, 90]], "atoms_Å": "Ta 0.000 0.000 0.000; F 1.335 -1.086 -0.680; F -1.315 -1.215 -0.563; F -0.614 -0.102 1.742; F 1.230 1.336 0.448; C -2.350 0.873 -2.248; S -0.928 1.632 -1.407; H -2.771 1.651 -2.881; H -2.030 0.035 -2.861; H -3.092 0.544 -1.527"}}, {"species": "TaF4", "name": "tantalum tetrafluoride", "formula": "F4Ta", "spin": "doublet", "⟨S²⟩_in_ωB97M-V": 0.751, "starts_relaxed": {"by the learned potential": 16, "by DFT, until clearly higher": 5}, "in_PBE0-D3(BJ)": {"bonds_to_the_centre": [{"ligand": "F", "count": 4, "distances_Å": {"Ta–F": 1.857}, "bond_order": 0.85, "relaxed_force_constant_N_per_m": 473, "ligand's_intrinsic_charge_e": -0.47}], "angles_degrees": {"F–Ta–F": [97, 140]}, "centre's_charge_e": {"intrinsic": 1.87, "Bader": 2.7}, "centre's_intrinsic_spin_population": 0.96, "dipole_moment_D": 0.0, "highest_filled_level_eV": -6.6, "orbital_gap_eV": 3.92, "zero_point_energy_kJ_per_mol": 21.7, "entropy_at_298_K_J_per_mol_K": 340, "strongest_harmonic_infrared_bands_[cm⁻¹,km/mol]": [[161, 44], [672, 56], [682, 401]], "atoms_Å": "Ta 0.000 0.000 0.000; F 0.083 1.720 -0.693; F -1.391 0.309 1.191; F 1.829 -0.321 0.011; F -0.521 -1.708 -0.510"}}, {"species": "SMe", "name": "methanethiyl radical", "formula": "CH3S", "smiles": "C[S]", "spin": "doublet", "⟨S²⟩_in_ωB97M-V": 0.753}], "run_times": ["search over shapes, conformers and spins, with the learned potential OrbMol-v2, 3 runs (5 to 10 atoms): 11 to 32 s each on 4 vCPUs (AMD EPYC, Intel Xeon).", "PBE0-D3(BJ) relaxations and vibrations, in the DFT code (10 atoms): 170 s on 8 vCPUs (AMD EPYC).", "single points in four functionals, with PBE0's charges and bond orders, in the DFT code (10 atoms): 118 s on 8 vCPUs (AMD EPYC).", "PBE0-D3(BJ) relaxations and vibrations, in the DFT code, 2 runs (5 atoms): 32 to 732 s each on 4 vCPUs (AMD EPYC).", "single points in four functionals, with PBE0's charges and bond orders, in the DFT code, 2 runs (5 atoms): 24 to 60 s each on 4 vCPUs (AMD EPYC).", "PBE0 single points without and with spin–orbit coupling, in the DFT code, 3 runs (5 to 10 atoms): 11 to 19 s each on 4 vCPUs (AMD EPYC).", "CCSD(T) in a triple-zeta basis, and MP2 in a quadruple-zeta one, in the DFT code (10 atoms): 165 s on 16 vCPUs (AMD EPYC).", "CCSD(T) in a triple-zeta basis, and MP2 in a quadruple-zeta one, in the DFT code (5 atoms): 168 s on 8 vCPUs (AMD EPYC).", "CCSD(T) in a triple-zeta basis, and MP2 in a quadruple-zeta one, in the DFT code (5 atoms): 15 s on 4 vCPUs (AMD EPYC).", "PBE0-D3(BJ) single points of the two unrelaxed fragments, in the DFT code (5 atoms): 18 s on 4 vCPUs (AMD EPYC)."]}